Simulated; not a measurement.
{"formula": "ScSI", "space_group": "Pmmn", "property": "an insulator's quasiparticle gap, as photoemission measures it", "method": {"name": "G₀W₀, starting from the crystal as relaxed in r²SCAN+rVV10", "program": "dft", "settings": {"start": "PBE"}, "as_run": ["G₀W₀ from PBE, by the DFT code, on the structure that r²SCAN+rVV10 relaxed in the DFT code, with the screening's full dependence on frequency and without spin–orbit coupling or phonons."], "by_quantity": ["band gap, least direct gap: G₀W₀ from PBE"], "in_general": "One step of many-body perturbation theory corrects a starting functional's band edges for screened exchange and correlation. Excitons, phonons and spin–orbit coupling, which usually lower absorption edges, are left out. Started from r²SCAN it averaged 0.1 eV above 24 simple solids' measured gaps, and started from HSE06 0.3, scattering by 0.2. From r²SCAN, shallow filled d levels left gaps too narrow, by 1.4 eV in CuCl and 0.5 in ZnO, probably partly because our basis is incomplete. The DFT code calculates the quasiparticle levels. Our own scripts extrapolate them in plane waves and k-points, interpolate the corrections onto the crystal's denser bands, and for heavy atoms may estimate spin–orbit coupling from its effect in r²SCAN.", "caveats": ["One step of GW depends on its start. From PBE it usually leaves gaps too narrow, most with shallow filled d levels, or where it more than doubles PBE's gap."]}, "notes": ["G₀W₀ from PBE, by the DFT code, on the structure that r²SCAN+rVV10 relaxed in the DFT code, with the screening's full dependence on frequency and without spin–orbit coupling or phonons."], "caution": "Some of these results are doubtful; see the notes after them.", "values": {"band_gap_by_G₀W₀_from_PBE_in_eV": 3.24, "least_direct_gap_by_G₀W₀_from_PBE_in_eV": 3.32, "excess_of_the_least_direct_gap_over_the_band_gap_by_G₀W₀_from_PBE_in_eV": 0.09}, "structure": {"origin_choice": 2, "cell": {"a": 3.901, "b": 5.07, "c": 8.939}, "sites": [["Sc", "2a", 0.25, 0.25, 0.1122], ["S", "2b", 0.25, 0.75, 0.0767], ["I", "2b", 0.25, 0.75, 0.6512]], "relaxed_in": "r²SCAN+rVV10", "starting_structure": "a calculated one, made by putting other elements into a structure from the Materials Project or the Crystallography Open Database and relaxing it with the learned potential PET-OMat"}, "notes_on_the_results": {"notes": ["Band gap by G₀W₀: 3.24 eV, indirect, from Γ to a point near k = (0.27, 0, 0.43). The least direct gap is 3.32 eV, at Γ. Here k is in the reciprocal axes of the conventional cell.", "In PBE, G₀W₀'s two edge states lie 1.70 eV apart. With bare exact exchange in place of PBE's exchange and correlation they would lie 10.0 eV apart, so screening takes back 6.7 eV. The quasiparticles' weights Z are 0.76 at the top and 0.73 at the bottom.", "Convergence: 48 k-points, with the screening and the empty bands cut off at 100 eV, give an unconverged 3.26 eV. Extrapolating the mesh, from 24 and 48 points, changes that by 0.00 eV. Extrapolating the basis, by runs with harder PAW files and cutoffs of up to 260 eV on a coarser mesh, and by a remainder that is fitted to higher cutoffs in small cells, changes it by −0.02 eV. An edge lies between the mesh's points, where the correction is interpolated. The numerical error is about ±0.06 eV, mostly from the basis.", "Spin–orbit coupling narrows r²SCAN's gap by 0.15 eV."], "on_the_method": {"caveats": ["An edge lies between the mesh's points, where the correction is interpolated. The numerical error is about ±0.06 eV, mostly from the basis."], "uncertainty_of_the_calculation": {"band gap": "0.06 eV"}}}, "run_times": {"this_calculation": ["G₀W₀@PBE quasiparticle energies with their ground state, 6 runs (6 atoms): from 12 s (4 k-points, 435 bands, 100 eV screening cutoff) to 9.5 min (4 k-points, 1,717 bands, 260 eV screening cutoff) on 4 vCPUs, summing to 17 min.", "r²SCAN+rVV10 single point with band energies (6 atoms, 60 k-points, bands at 18 k-points): 4 s on 4 vCPUs (Intel Xeon 6975P-C).", "r²SCAN single point, 2 runs (6 atoms): 3 s (60 k-points) and 10 s (210 k-points) on 4 vCPUs.", "r²SCAN single point with band energies (6 atoms, 60 k-points, bands at 85 k-points): 4 s on 16 vCPUs (AMD EPYC).", "r²SCAN single point with band energies, 3 runs (6 atoms, 60 k-points): from 5 s (bands at 27 k-points) to 7 s (bands at 55 k-points) on 4 vCPUs (Intel Xeon 6975P-C), summing to 17 s.", "r²SCAN+SOC single point with band energies (6 atoms, 60 k-points, with a search for the band edges over many further k-points): 8 s on 4 vCPUs (AMD EPYC 9R45).", "Together these used 74 vCPU-minutes."]}}